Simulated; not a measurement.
{"formula": "Sr2ZnP2", "space_group": "Ibam", "property": "point defect", "of": {"defect": "P vacancy"}, "method": {"name": "r²SCAN+rVV10 supercell at one k-point, searched from several starting structures in PBEsol, corrected for its size, and set against HSE06's band edges", "program": "VASP 6.6.1, with our DFT code for the band edges and the permittivity, and pydefect 0.10.1 for the correction", "known_error": "Seven anion vacancies' levels were 0.6 eV from measured ones on average; formation energies were 0.5 eV off for Schottky and Frenkel pairs, nearly all in halides, and a like calculation of neutral oxygen vacancies was 0.8 eV off."}, "notes": ["Charges from +3 to +1 were calculated, in a supercell of 50 atoms whose images lie 11.6 Å apart. There, at one mean-value k-point, away from Γ, VASP relaxed seven defect structures with PBEsol, and then, with r²SCAN+rVV10, the best at each charge that the defect held. A relaxation stops, often at its first step in the second functional, once it is predicted to gain under 4 meV more in the first or 8 meV in the second, and that gain is counted. One that runs out of steps may have up to 50 meV left. The size correction (after Kumagai and Oba) uses a static permittivity of 14 to 21 by axis."], "caution": "Some of these results are doubtful; see the notes after them.", "structure": {"cell": {"a": 6.443, "b": 12.456, "c": 6.173}, "sites": [["Sr", "8j", 0.1912, 0.3594, 0], ["Zn", "4a", 0, 0, 0.25], ["P", "8j", 0.2089, 0.1109, 0]], "relaxed_in": "r²SCAN+rVV10", "starting_structure": "a calculated one from the Open Quantum Materials Database"}, "values": {"host_band_gap_eV": 1.4, "stable_charges": [2, 1, 0], "further_charges_may_be_stable": true, "transition_levels": [{"charges": "+2/+1", "above_valence_band_eV": 0.26, "below_conduction_band_eV": 1.14}, {"charges": "+1/0", "above_valence_band_eV": null, "below_conduction_band_eV": null}], "formation_energy_with_fermi_level_at_valence_band_top_eV": {"+3": 0.07, "+2": 0.01, "+1": 0.27, "0": null}, "formation_energy_with_fermi_level_in_mid_gap_eV": 0.97, "growth_for_these_energies": {"favours_the_defect": "most", "chemical_potentials_from_elements_at_0_K_eV": {"P": -1.82}, "in_equilibrium_with": ["solid Sr₄Zn₅₁ from the Materials Project", "solid Sr₃P₂ from the Materials Project"]}, "opposite_growth": {"chemical_potentials_from_elements_at_0_K_eV": {"P": -0.55}, "in_equilibrium_with": ["solid Sr₃P₄ from the Materials Project", "solid Sr₃Zn₂P₄ from Alexandria"], "adds_to_formation_energy_eV": 1.28}, "unpaired_electrons": {"+2": 1, "+1": 0}, "capture_of_a_carrier": {"charge_before": 2, "captures": "electron", "zero_phonon_line_eV": 1.14, "relaxation_energy_eV": 0.44, "mean_phonon_energy_meV": 20, "huang_rhys_factor": 22.2, "classical_barrier_to_nonradiative_capture_eV": 0.28, "emission_peak_if_radiative_eV": 0.7, "emission_width_at_300_K_eV": 0.36}}, "ground_state": {"method": "r²SCAN+rVV10", "program": "our DFT code", "energy_above_hull_meV_per_atom": 0, "magnetic_order": "none"}, "notes_on_the_results": {"notes": ["Aligned by the mean electrostatic potential, HSE06's valence-band top lies 0.27 eV below r²SCAN+rVV10's, and its conduction-band bottom 0.14 eV above r²SCAN+rVV10's, whose gap is 0.99 eV with the supercell's settings. Unless it is said below, a deep level stays put while those edges move, so its depth changes by that edge's shift.", "The level (+1/0) isn't settled: at a charge of 0, its electron might trap itself in so polar a crystal, and no distortion that would trap it was calculated. It isn't known whether the defect can turn negative.", "At a charge of +2, with one unpaired electron and 57% of the atoms' spin on five P and two Zn, its 2 nearest Zn (at first 2.47 Å away) move about 0.1 Å outwards. At a charge of +1, its 2 nearest Zn (at first 2.47 Å away) move about 0.25 Å inwards.", "At a charge of +2 the defect can capture an electron from the conduction-band bottom, which frees 1.14 eV. The atoms then move, by 4.2 amu^½ Å in mass-weighted distance, and give 0.44 eV to phonons, so the emission peaks at 0.70 eV. Of that relaxation, 0.15 eV is the correction for the cell's size, mostly for the ions' polarisation beyond it. The motion and its forces are only those within the cell. By the forces that set off that motion, the phonons' mean energy is 20 meV, and so the Huang–Rhys factor is 22. That makes the band 0.22 eV wide at half its height in the cold, and 0.36 eV at 300 K. The two states' parabolas cross 0.28 eV up, which is the classical barrier to capture without light. Any error in HSE06's gap passes into these energies. Stiff modes rule the phonons' mean energy, so the Huang–Rhys factor is a lower bound. In our tests in GaN, this method's emission peaks were 0.15 to 0.9 eV too low.", "That near the valence-band top, and at so high a charge, (+2/+1) may not lie in the gap at all, given the error of the correction for the cell's size.", "These further numbers aren't settled. With a calculated band mass of 0.61 free-electron masses, a hydrogen-like model would bind the electron at a charge of 0 by roughly 0.028 eV.", "These numbers aren't settled, and are only for information. With the Fermi level at the valence-band top, the formation energy came out at 1.64 eV or less at a charge of 0. A bound isn't a run's energy, but that of the next charge with a weakly bound carrier added.", "At a charge of +3, where it isn't stable, the last carriers may be the band's own, which only so small a cell holds near the defect. The level (+2/+1) lies inside r²SCAN's own valence band, and would leave the gap if it moved with that edge to HSE06's.", "The remaining notes are on the crystal's structure and ground state.", "At its size, the gap in r²SCAN+rVV10 is typically 20 to 40% too narrow, by our tests, and can be under half the real one."]}, "run_times": {"this_property": ["Our DFT code, r²SCAN single point, 2 runs (10 atoms): 10 s (36 k-points) and 14 s (147 k-points) on 4 vCPUs (AMD EPYC).", "Our DFT code, r²SCAN single point with band energies, 2 runs (10 atoms, 36 k-points): 8 s (bands at 8 k-points) and 21 s (bands at 63 k-points) on 4 vCPUs (AMD EPYC).", "Our DFT code, HSE06 single point with band energies (10 atoms, 75 k-points, bands at 1 k-point): 2.1 min on 16 vCPUs (Intel Xeon).", "Our DFT code, r²SCAN single point with band energies (10 atoms, 75 k-points, bands at 4 k-points): 10 s on 4 vCPUs (Intel Xeon).", "Our DFT code, r²SCAN DFPT Γ-point phonons, permittivity and Born charges with their ground state (10 atoms, 96 k-points, further k-points of its own for the field's response): 40 s on 16 vCPUs (Intel Xeon).", "pydefect, finite-size charge corrections, 12 runs: 2 s each on 4 vCPUs, summing to 24 s.", "Its runs, timed or not, include those on the perfect crystal, and any on an element, but not those behind its hull of competing phases."]}}